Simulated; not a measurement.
{"formula": "CaNi2B2", "space_group": "C2/c", "property": "optical response and colour of a metal", "method": {"name": "r²SCAN", "program": "dft", "known_error": "In our tests on 21 metals, its reflectance near 633 nm missed the measured one by 4 percentage points in the median, but by 19 to 28 in copper, TiN and AuAl₂, and in an earlier test by 38 in VN."}, "notes": ["The spectrum is that of independent particles, without local fields or spin–orbit coupling. The free electrons' damping isn't calculated, but taken as 0.1 eV. The transitions between bands are smeared by 0.1 eV, and their lifetimes, which would smooth peaks and dips, are left out.", "A reflectance is a flat surface's at normal incidence, and the colour is that of its mirror reflection in daylight. They and ε are means over polarisations. The film is free-standing and has that mean ε, and the sunlight is AM1.5G. The sphere is far smaller than the wavelength, and a value for a range is a mean over photon energy.", "The lowest plasmon is taken as the first energy at which ε₁ rises through zero with an ε₂ under 2, or under 5 if that zero is sharp. The strongest peak of energy loss can lie far higher. Over 8 eV ε₁ often grazes zero, so the plasmon can be many eV wide, and another zero could have counted. Its energy hasn't been tested against measurement."], "structure": {"cell": {"a": 8.419, "b": 5.31, "c": 6.795, "beta": 127.11}, "sites": [["Ca", "4e", 0, 0.123, 0.25], ["Ni", "8f", 0.1239, 0.4076, 0.7024], ["B", "8f", 0.1731, 0.3302, 0.0269]], "relaxed_in": "r²SCAN", "starting_structure": "a calculated one, made by putting other elements into a structure from the Materials Project or the Crystallography Open Database and relaxing it with the learned potential PET-OMat"}, "values": {"unscreened_plasma_energy_of_free_electrons_eV": 2.54, "least_unscreened_plasma_energy_over_polarisations_eV": 1.48, "polarisation_of_plasmon_and_onset": "in the direction in which the crystal conducts best", "lowest_plasmon_eV": 16.06, "interband_onset_eV": null, "reflectance_percent": {"450 nm": 51, "550 nm": 50, "633 nm": 51, "650 nm": 52}, "permittivity_at_633_nm": {"ε1": -0.73, "ε2": 15}, "interband_ε2": {"0.5 eV": 52, "0.75 eV": 46, "1 eV": 38, "1.25 eV": 24, "1.5 eV": 19, "2 eV": 15, "3 eV": 9.9, "5 eV": 4.8}, "plasmonic_quality_−ε1/ε2_at_633_nm": 0.05, "colour_CIELAB": {"L*": 76, "a*": 0, "b*": 0, "C*": 0}, "sunlight_absorbed_by_an_opaque_piece_percent": 43, "daylight_through_a_10_nm_film_percent": 29, "width_of_hyperbolic_range_eV": 0.0, "absorption_of_a_small_sphere_in_water_um2_per_um3": {"400 to 700 nm": 20, "700 to 1350 nm": 6.0}, "mean_interband_ε2_from_800_to_2500_nm": 35}, "ground_state": {"method": "r²SCAN", "program": "dft", "energy_above_hull_meV_per_atom": 0, "magnetic_order": "none"}, "notes_on_the_results": {"notes": ["The free electrons' plasma energy is 2.54 eV (3.1 along b, 2.8 at 26° from c and 1.5 at 63° from a). The plasmon is given for light polarised in the direction in which the crystal conducts best. That polarisation's ε₁ first rises through zero at 4.14 eV, but with an ε₂ of 4.0 that is too damped to count as a plasmon. With such a loss a zero counts only if its width is under a fifth of its energy, and this one's width is 3.32 eV. The lowest zero that is sharp, or has little loss, is the plasmon at 16.06 eV.", "For light polarised in the direction in which the crystal conducts best, the ε₂ of the transitions between bands is already over 1 at 0.3 eV, the lowest energy that is looked at, so no onset is given. A clear window, in which it stays under 1 just above the plasmon, is looked for only where the plasmon lies under 5 eV.", "At 633 nm, by axis, ε is −3.3 + 13i along b, −2.7 + 14i at 8° from a and 3.7 + 19i nearly perpendicular to the ab plane.", "The absorption of a small sphere of it in water has no strong, clear peak between 0.5 and 5 eV, but rises to 67 μm² per μm³ by 5 eV. The sphere's plasmon needs ε₁ near −3.5 and a small ε₂.", "From 0.3 eV, the lowest energy that is looked at, to 2.74 eV, ε₁ is negative for one polarisation and positive for another, and that is the widest of several such stretches. But to count as hyperbolic it has to be larger in size than ε₂ in both, and no such range is 0.05 eV wide. Within that stretch it comes nearest at 0.56 eV, where ε is −41 + 56i along b and 37 + 36i nearly perpendicular to the bc plane."]}, "run_times": {"this_property": ["r²SCAN single point with independent-particle optics (10 atoms, 500 k-points, 70 empty bands): 48 min on 4 vCPUs (AMD EPYC)."]}}